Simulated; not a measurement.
{"step": "Si–H → bare Si + H on a nearby anion", "site": "a dangling bond on Si, backed by two Ge and one Si", "place": "0.6 Å into the Si₀.₇₅Ge₀.₂₅ from interface 4, the lower (001) face of Si₀.₇₅Ge₀.₂₅ under SiO₂", "stack": "HfO₂/SiO₂ on Si₀.₇₅Ge₀.₂₅(001)", "series": ["H that leaves one passivated site, to end on a nearby anion (at H116, a dangling bond on Si, backed by two Ge and one Si) in a stack of HfO₂/SiO₂ on Si₀.₇₅Ge₀.₂₅(001), by the charge", "the step X–H → bare X + H on a nearby anion (X is the site's own atom), at the dangling bonds in a stack of HfO₂/SiO₂ on Si₀.₇₅Ge₀.₂₅(001)", "X–H → bare X + H on a nearby anion (X is the site's own atom), at the dangling bond that H116 leaves in a stack of HfO₂/SiO₂ on Si(001), and in stacks of the same bonding, by the channel's share of Ge"], "model": "The clean cell has 289 atoms and is 10.9 × 10.9 Å in the plane. It repeats 16 Å of Si₀.₇₅Ge₀.₂₅, 6 Å of amorphous SiO₂, 10 Å of amorphous HfO₂ and 6 Å of amorphous SiO₂, with no vacuum. The cell is a periodic stack of 16 Å of Si₀.₇₅Ge₀.₂₅(001), at Si's r²SCAN lattice in the plane, and 10 Å of amorphous HfO₂, of about 9.5 g/cm³, with 6 Å of amorphous SiO₂ between them on each side. The alloy is ordered, and its outermost plane on each face is all Si. The channel's two faces have 24 Si–O and 4 Si–H bonds, and 2 Si–Si between their own atoms. The film has just enough oxygen to close every shell. The learned potentials NEP89 and PET-MAD melted the film and cooled it over about 160 ps, with restraints that kept the faces' chosen bonds, the layers and a small dipole, and kept it from crystallising. It was chosen from several such quenches for a clean gap and a weak field in the channel, in r²SCAN, as HfO₂/SiO₂ on Si(001), whose elements were then changed. r²SCAN made and undid 12 defects in it, to let it settle, and relaxed its atoms and its period. A real interface has many local structures, and this is only one model.", "method": "Plane-wave PAW DFT in our DFT code, with waves that fade out about a cutoff of 510 eV and end at 561, the one k-point (¼, ¼, ¼) and 0.01 eV of Gaussian smearing. A model of springs sketched routes for this step, with its possible partners and the sides from which they meet. A learned potential followed those, and proposed 4 routes. The meta-GGA r²SCAN took a single point at each one's top, and relaxed the ends of the lowest 3, with all atoms free in a fixed lattice. It ran a climbing-image nudged elastic band of five inner images on 1 of them. The screened hybrid HSE06 then relaxed that route's ends and band again. The values in the double range-separated hybrid HISS are single points on HSE06's structures. The values in the GGA RPBE are single points on r²SCAN's structures. The periodic images of each stage's fitted dipole are removed by this study's own model of layered dielectrics. Every functional's start, top and end were solved with a search for lower electronic states. This is one step at one site of one model, and another mechanism can be lower. The energies have no vibrations, tunnelling or temperature.", "known_errors": "Against 10 measured activation energies of H₂'s reaction with dangling bonds and of the H's loss, with zero-point terms, HSE06 was 0.35 eV off on average (16% of their size). That missed our marks, but beat predicting no change between like cases. The others' mean misses were: HISS 0.36 eV (17%), r²SCAN 0.39 eV (18%). At the Si and Ge of a channel, its barriers counted from H₂ in the gas were on average 0.33 eV too low (21%), and its energies to free an H atom 0.48 eV too high (18%). Some of the measured barriers count from H₂ dissolved in the oxide, which could move that first error by 0.1 eV (6%) either way. Those are all in Si, SiGe, SiC or SiO₂, and no other material's, passivant's or step's energy was checked. In 162 cases drawn at random, a wider search from another seed found a top over 0.1 eV lower in r²SCAN for 11, by up to 1.05 eV (65% of its barrier). In 124 cases, VASP's r²SCAN barrier on the same structures differed by 0.01 eV on average (0.9%).", "notes": ["In r²SCAN another route's end, with the products placed otherwise, lies 0.20 eV under this one's, so the barrier from there is that much higher."], "conventions": "The reaction energy is the end's less the start's. Each is this route's own local minimum, with the reactants or the products side by side, and their lowest form can lie well under it. Atoms keep their numbers in the clean stack, but for added ones and the site's own H, which follow those, and z runs across the layers. Each near atom is given in one periodic image, so a bond may cross the cell's edge. An IAO charge is an atom's charge in our DFT code's intrinsic atomic orbitals.", "bonds_in_HSE06": {"broken": ["Si6–H290"], "formed": ["O180–H290"]}, "barrier_eV": {"HSE06": 2.25, "HISS": 2.48, "r²SCAN": 2.32, "RPBE": 2.08}, "reverse_barrier_eV": {"HSE06": 0.39, "HISS": 0.41, "r²SCAN": 0.38, "RPBE": 0.37}, "reaction_energy_eV": {"HSE06": 1.86, "HISS": 2.08, "r²SCAN": 1.94, "RPBE": 1.71}, "agreement_of_the_functionals": {"spread_of_the_barrier": "0.40 eV, or 18% of HSE06's barrier", "all_give_the_reaction_energy_one_sign": true}, "paths": {"HSE06": {"distance_along_it_angstrom": [0.0, 0.62, 1.66, 2.51, 3.26, 3.49, 4.16], "uncorrected_energy_eV": [0.0, 0.14, 2.06, 2.32, 2.16, 2.15, 1.95], "lengths_angstrom": {"Si6–H290": [1.47, 1.48, 2.07, 2.82, 3.48, 3.59, 3.83], "O180–H290": [3.84, 3.55, 3.03, 2.2, 1.59, 1.5, 1.0], "O213–H290": [2.53, 2.23, 1.13, 0.98, 1.02, 1.04, 1.68]}}, "r²SCAN": {"distance_along_it_angstrom": [0.0, 0.62, 1.25, 1.88, 2.5, 3.32, 3.97], "uncorrected_energy_eV": [0.0, 0.14, 1.02, 2.22, 2.39, 2.23, 2.04], "lengths_angstrom": {"Si6–H290": [1.47, 1.48, 1.64, 2.27, 2.84, 3.57, 3.82], "O180–H290": [3.8, 3.52, 3.22, 2.77, 2.18, 1.52, 1.0], "O213–H290": [2.55, 2.24, 1.68, 1.06, 0.99, 1.05, 1.69]}}}, "hydrogen's_vibrations_in_r²SCAN": {"moving_atoms_with_all_others_held": ["H290"], "harmonic_modes_per_cm": {"start": [583, 610, 2250], "top": ["431i", 1252, 3228], "end": [658, 1309, 2944]}, "zero_point_energy_to_add_eV": {"barrier": {"H": 0.064, "D": 0.045}, "reverse_barrier": {"H": -0.027, "D": -0.019}, "reaction_energy": {"H": 0.091, "D": 0.064}}}, "rates": {"about": "Estimates as (kT/h) exp(−barrier/kT), with any zero-point term above, and with no entropy or tunnelling. They are for atoms that already lie as at that end, so the supply of a reactant isn't in them. A barrier under 0.15 eV has none, nor has a path with no top between its ends, or an end that is held or that lies over a dip. The isotope ratio is from the harmonic partition functions of the modes above. An error of 0.1 eV is a factor of 18 at 125 °C, and of 6 at 400 °C.", "forward at 125 °C": {"log10_per_second": {"HSE06": -16.4, "HISS": -19.3, "r²SCAN": -17.3, "RPBE": -14.2}, "spread_in_decades": 5.1, "rate_over_that_with_D_for_every_moving_H": 0.7}, "forward at 400 °C": {"log10_per_second": {"HSE06": -4.2, "HISS": -5.9, "r²SCAN": -4.7, "RPBE": -2.9}, "spread_in_decades": 3.0, "rate_over_that_with_D_for_every_moving_H": 1.0}, "reverse at 125 °C": {"log10_per_second": {"HSE06": 8.3, "HISS": 8.1, "r²SCAN": 8.5, "RPBE": 8.6}, "spread_in_decades": 0.5, "rate_over_that_with_D_for_every_moving_H": 1.4}, "reverse at 400 °C": {"log10_per_second": {"HSE06": 10.4, "HISS": 10.3, "r²SCAN": 10.5, "RPBE": 10.6}, "spread_in_decades": 0.3, "rate_over_that_with_D_for_every_moving_H": 1.4}}, "electrons_in_HSE06": {"gap of Si₀.₇₅Ge₀.₂₅, eV": 0.91, "start": {"iao_charges": {"H290": -0.08, "Si6": 0.11, "O213": -0.92}}, "top": {"iao_charges": {"H290": 0.43, "Si6": -0.35, "O213": -0.75}, "localised orbitals over the valence edge of Si₀.₇₅Ge₀.₂₅": [{"eV": -0.32, "spin": "both", "filling": 1.0, "largest_shares": {"Si6": 0.32, "Ge16": 0.06, "Si5": 0.05}}]}, "end": {"iao_charges": {"H290": 0.42, "Si6": -0.31, "O213": -0.91}, "localised orbitals over the valence edge of Si₀.₇₅Ge₀.₂₅": [{"eV": -0.09, "spin": "both", "filling": 1.0, "largest_shares": {"Si6": 0.38, "Si5": 0.07}}]}}, "ends_in_HSE06": {"start": [{"atom": "H290", "bonds_angstrom": {"Si6": 1.474}}, {"atom": "Si6", "bonds_angstrom": {"H290": 1.474, "Ge16": 2.358, "Ge9": 2.362, "Si5": 2.405}, "bond_angles_degrees": [104.9, 105.8, 109.0, 109.1, 111.2, 116.1]}, {"atom": "O213", "bonds_angstrom": {"Si131": 1.61, "Si257": 1.633}, "bond_angles_degrees": [147.1]}], "end": [{"atom": "H290", "bonds_angstrom": {"O180": 0.998}}, {"atom": "Si6", "bonds_angstrom": {"Ge16": 2.402, "Si5": 2.402, "Ge9": 2.402}, "bond_angles_degrees": [94.8, 96.9, 99.8]}, {"atom": "O213", "bonds_angstrom": {"Si131": 1.653, "Si257": 1.67}, "bond_angles_degrees": [139.8]}]}, "near_atoms_in_HSE06_angstrom": {"start": {"H290": [0.28, -1.57, 1.1], "O213": [-0.77, -0.29, -0.82], "O180": [1.43, 1.79, -0.37], "Si131": [-0.42, -1.76, -1.36], "Si257": [-1.91, 0.86, -0.63], "O177": [-1.14, 2.26, -0.84], "O276": [1.11, -2.31, -1.01], "Si6": [-0.21, -2.01, 2.42], "O117": [-2.53, 0.8, 0.87], "Si154": [0.36, 2.94, -0.72], "Si203": [2.93, 1.26, -0.65], "O161": [-1.6, -2.7, -0.83], "O258": [-0.63, -1.61, -3.02], "O157": [2.93, 0.01, -1.68], "O113": [3.34, 0.68, 0.82], "O223": [-3.21, 0.65, -1.59], "O186": [0.84, 0.62, -3.48], "Ge16": [-1.04, -0.18, 3.66], "Si222": [0.18, -0.7, -4.12], "O171": [0.78, 3.52, -2.16], "Si243": [2.44, -3.24, -0.65], "Si5": [-1.84, -3.77, 2.42], "Ge9": [1.61, -2.82, 3.69], "O111": [2.35, -3.94, 0.8], "Si21": [-2.43, -1.48, 5.06]}, "top, those over 0.1 Å from the start": {"H290": [0.0, 0.0, 0.0], "O213": [-0.68, -0.24, -0.67], "O180": [1.35, 1.7, -0.38], "Si131": [-0.37, -1.86, -1.24], "Si257": [-2.01, 0.97, -0.58], "Si6": [-0.12, -1.91, 2.07], "O161": [-1.69, -2.63, -0.81], "O258": [-0.59, -1.55, -2.85], "Ge16": [-0.98, -0.26, 3.59], "Si5": [-1.74, -3.67, 2.41], "Ge9": [1.55, -2.75, 3.58], "O111": [2.43, -4.05, 0.82]}, "end, those over 0.1 Å from the start": {"H290": [0.68, 0.77, -0.54], "O213": [-0.69, -0.19, -0.79], "O180": [1.25, 1.58, -0.51], "Si131": [-0.41, -1.75, -1.24], "Si6": [-0.13, -1.93, 2.06], "Si154": [0.26, 2.99, -0.75], "O161": [-1.7, -2.59, -0.83], "O113": [3.2, 0.74, 0.84], "Ge16": [-0.98, -0.28, 3.58], "Si5": [-1.75, -3.68, 2.41], "Ge9": [1.53, -2.77, 3.57]}}, "other_routes_in_r²SCAN": ["Its end relaxed to the start's bonds, or most of the way."], "run_times": ["r²SCAN relaxation in our DFT code (289 atoms): 197 s on 16 vCPUs (AMD EPYC).", "r²SCAN single point with a search for lower states in our DFT code (289 atoms): 242 s on 32 vCPUs (AMD EPYC).", "sketches of the reaction's routes from a model of springs: 5 s on 2 vCPUs (AMD EPYC).", "searches for saddles and their ends with a learned potential, and not DFT (289 atoms): 16 s on one shared H100.", "r²SCAN single point in our DFT code, 4 runs (289 atoms): 111 to 172 s each on 16 vCPUs (Intel Xeon).", "r²SCAN relaxation of a reaction's end in our DFT code, 6 runs (289 atoms): 145 to 898 s each on 16 vCPUs (AMD EPYC, AMD EPYC 9755, Intel Xeon).", "r²SCAN elastic band in our DFT code (289 atoms): 919 s on 32 vCPUs (AMD EPYC).", "r²SCAN single point with a search for lower states in our DFT code, 3 runs (289 atoms): 21 to 31 s each on one H100.", "HSE06 relaxation in our DFT code (289 atoms): 642 s on 32 vCPUs (AMD EPYC).", "HSE06 single point with a search for lower states in our DFT code (289 atoms): 87 s on one H200.", "HSE06 relaxation of a reaction's end in our DFT code, 2 runs (289 atoms): 22 to 26 s each on one H100.", "HSE06 elastic band in our DFT code (289 atoms): 176 s on one H100.", "HSE06 single point with a search for lower states in our DFT code, 3 runs (289 atoms): 83 to 90 s each on one H100.", "HISS single point with a search for lower states in our DFT code, 4 runs (289 atoms): 97 to 105 s each on one H100.", "RPBE single point with a search for lower states in our DFT code, 3 runs (289 atoms): 14 to 16 s each on one H100.", "RPBE single point with a search for lower states in our DFT code (289 atoms): 91 s on 32 vCPUs (AMD EPYC).", "r²SCAN displacements of hydrogen in our DFT code, 3 runs (289 atoms): 477 to 697 s each on 16 vCPUs (Intel Xeon)."]}